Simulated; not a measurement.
{"formula": "KNaCuCl3", "space_group": "Cmcm", "property": "relaxed structure and formation energy", "method": {"name": "r²SCAN", "program": "dft", "known_error": "On oxides and halides in our tests, it missed measured formation enthalpies by 0.07 eV per atom and volumes by 1% on average. Its competing phases and elements may have used any of our builds. Put on one zero, their energies agreed within 0.13 meV per atom in nine of ten, but about one magnetic run in fifty ended in another state."}, "notes": ["A learned potential took the relaxation's first steps, and DFT finished it. No distortion of lower symmetry was looked for, except any that an order of spins or orbitals brings, so the crystal may be unstable against one.", "The hull is built from a list of measured and predicted phases of these elements, in the same method. Most of those were relaxed by a learned potential and then loosely by DFT, which in a few left the potential's cell as it was.", "In our tests the cohesive energies of 22 transition metals missed by 0.4 eV per atom on average, and a compound carries its elements' errors in proportion.", "A label such as Cl1 counts that element's sites, in the structure's order.", "The formation energy is relative to bcc K, bcc Na, fcc Cu and Cl₂ molecules.", "Our list of phases has no other structure of this formula, so none was compared.", "r²SCAN binds monovalent Cu in halides too weakly against divalent Cu and the metal, by 0.3 to 0.5 eV for each Cu atom in our tests against measurement. So it makes the real CuCl, CuBr and CuI unstable, and halides with less Cu too stable.", "r²SCAN puts Cu's and Ag's filled d levels too high, so such a compound's gap is typically 1 to 2 eV too narrow, and can close."], "structure": {"cell": {"a": 4, "b": 13.457, "c": 10.5}, "sites": [["K", "4c", 0, 0.2548, 0.25], ["Na", "4a", 0, 0, 0], ["Cu", "4c", 0, 0.5364, 0.25], ["Cl", "4c", 0, 0.9383, 0.25], ["Cl", "8f", 0, 0.367, 0.5697]], "relaxed_in": "r²SCAN", "before_relaxation": {"source": "a calculated one from the Alexandria database", "space_group": "Cmcm", "cell": {"a": 4.049, "b": 13.651, "c": 10.774}, "sites": [["K", "4c", 0, 0.2533, 0.25], ["Na", "4a", 0, 0, 0], ["Cu", "4c", 0, 0.5352, 0.25], ["Cl", "4c", 0, 0.9374, 0.25], ["Cl", "8f", 0, 0.3685, 0.5736]]}}, "values": {"formation_energy_eV_per_atom": -1.632, "energy_above_hull_meV_per_atom": 17, "cohesive_energy_eV_per_atom": 3.25, "band_gap_eV": 2.76, "gap_is_direct": true, "least_direct_gap_eV": 2.76, "density_g_per_cm3": 2.73, "volume_Å3_per_atom": 23.55, "magnetic_order": "none", "dimensions_of_bonding": 3, "is_polar": false, "nearest_neighbours_Å": {"Cu–Cl": 2.3, "Na–Cl": 2.75, "K–Cl": 3.18}, "neighbours": {"K": "8 Cl (2 at 3.18, 4 at 3.21 and 2 at 3.68 Å) and 2 Cu at 3.56 Å [1 more Cl at 4.26 Å]", "Na": "6 Cl (2 at 2.75 and 4 at 2.78 Å) [NaCl₆ octahedron, angles 87 to 93°]", "Cu": "4 Cl (2 at 2.30 and 2 at 2.40 Å) [CuCl₄ tetrahedron]", "Cl1": "2 Cu at 2.40 Å (113° apart), 2 Na at 2.75 Å and 2 K at 3.18 Å", "Cl2": "1 Cu at 2.30 Å, 2 Na at 2.78 Å and 3 K (2 at 3.21 and 1 at 3.68 Å)"}, "shortest_distances_of_other_pairs_Å": {"Na–Cu": 3.34}, "lowest_mixture_of_other_formulas": [{"formula": "K2Cu2Cl5", "space_group": "Ima2", "share_of_atoms": 0.5, "formation_energy_eV_per_atom": -1.403, "structure_is_from": "Alexandria"}, {"formula": "NaCl", "space_group": "Fm-3m", "share_of_atoms": 0.333, "formation_energy_eV_per_atom": -2.098, "structure_is_from": "the Materials Project"}, {"formula": "KCl", "space_group": "Fm-3m", "share_of_atoms": 0.111, "formation_energy_eV_per_atom": -2.238, "structure_is_from": "the Materials Project"}, {"formula": "Cu", "share_of_atoms": 0.056}], "energy_above_that_mixture_meV_per_atom": 17}, "notes_on_the_results": {"notes": ["Through its 6 Cl, Na shares edges with 2 Na and 4 Cu, and corners with 2 Na (Na–Cl–Na 145°). Through its 4 Cl, Cu shares edges with 4 Na, and corners with 2 Cu (Cu–Cl–Cu 113°). That count leaves out K.", "No moments survive from a start with parallel spins.", "The band gap is direct, at Γ."]}, "run_times": {"relaxation_and_ground_state": ["The learned potential PET-MAD, first guess at the structure, which DFT may not use (12 atoms): 17 s on 4 vCPUs (AMD EPYC).", "r²SCAN single point, 2 runs (12 atoms): 16 s (144 k-points) and 18 s (48 k-points, spin-polarised) on 4 vCPUs (Intel Xeon).", "r²SCAN relaxation (12 atoms, 48 k-points, 4 steps): 17 s on 4 vCPUs (Intel Xeon).", "r²SCAN single point with band energies (12 atoms, 48 k-points, bands at 67 k-points): 6 s on 16 vCPUs (Intel Xeon).", "r²SCAN single point with band energies (12 atoms, 48 k-points, bands at 15 k-points): 12 s on 4 vCPUs (Intel Xeon).", "Together these used 6.9 vCPU-minutes."]}}